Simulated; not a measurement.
{"material": "amorphous Al₂Ti₂O₇ on monolayer WS₂", "family": "amorphous insulators on monolayer channels", "design": {"channel": "WS2", "host": "Ti", "guest": "Al", "share": 0.5, "nitrogen": 0}, "what": "one periodic stack of amorphous Al₂Ti₂O₇ and monolayer WS₂, with two interfaces", "formula": "Al22Ti22W12H8O81S24", "method": "A stack is periodic, with one perfect trigonal prismatic sheet of 12 formula units between the two faces of a film of the insulator. The film was melted and quenched alone by the learned potential PET-MAD, with every mass set to 25 u, and four hydrogens on each face, which extra anions balance (two H₂O in an oxide). Restraints kept it within 21 Å, the anions apart, and each hydrogen on an anion near its face. That potential, with D3's dispersion, laid the sheet on the film and set the stack's height. Then r²SCAN+rVV10 relaxed its atoms for up to about eight steps at Γ, and r²SCAN at one other k-point lined up the sheet and the film's middle by the potentials at their atoms. The insulator's edges are medians over 6 cells of the glass alone, which PET-MAD quenched and r²SCAN relaxed. They are from PBE0 with 1/ε∞ of exact exchange, in one snapshot of PET-MAD's zero-point and 300 K vibrations. The sheet is cut from the 2H crystal, as r²SCAN+rVV10 relaxes that. Its edges are the free sheet's in HSE06, each moved as spin–orbit coupling moves r²SCAN's. The code is our DFT code, but for the crystal, the spin–orbit shifts and the glass's ε∞, which are VASP's.", "check_against_measurements": {"summary": "This method failed its check, against 20 barriers for holes by photoemission on MoS₂ and WS₂ of one or more layers. A change of insulator was 1.31 eV off (root mean square), where 0.5 was allowed and predicting no change gives 1.28. The values were 1.0 eV off, and the worst, one each of TiO₂ and ZnO, 2.5 eV. Three changes of channel on silica were 0.95 eV off, against 0.57. Six conduction edges by internal photoemission were from 0.4 eV too low to 1.4 eV too high. These figures are from before hydrogen was tethered to the anions in the melt. The channel's gap, which the barrier for electrons subtracts, is unchecked, as are the density, the permittivity and the bonds.", "properties": {}}, "caveats": ["The barriers rest on the dipoles of the film's faces, which the potential and the assumed amount of hydrogen set, and the standard errors leave that out. The potential feels no long-range field, and nothing keeps a film unpolarised. So a stack's barriers are for the film's middle, between faces whose own can differ by 2 eV. An insulator that is grown on a sheet may meet it quite differently, and its screening of the sheet's gap isn't included.", "A stack has a gap if r²SCAN gives it over 0.3 eV at its one k-point. The others are averaged in, and the mean is unsound if they are the majority.", "By our own rule, a cell is partly crystallised if its cations' strongest Bragg peak is over half a perfect crystal's. Glassy ones have 0.15 to 0.4 of it, and some lie between.", "The hybrid's gaps of these glasses can miss those of real films by about 2 eV either way. Silica's is 9.9 eV against a measured 8.9 (Afanas'ev and Stesmans, 2000).", "The quick quench leaves defects in some films, such as molecules of water, or silicon with under four anions."], "against_photoemission": "This very pair wasn't compared. In the check's Al₂O₃ on monolayer WS₂, the barrier for holes is 0.32 eV above one group's measured value. This design may miss by another amount.", "this_stack": {"electron_barrier_ev": 0.323, "hole_barrier_ev": 3.156, "r2scan_gap_at_one_k_point_ev": 1.324}, "mean_of_all_stacks": {"electron_barrier_ev": 0.71, "hole_barrier_ev": 2.771, "percent_with_a_gap": 100.0}, "partly_crystallised": false, "strongest_bragg_peak_of_the_cations": 0.325, "closest_pair_across_without_hydrogen": {"atoms": "S–O", "angstrom": 2.89}, "hydrogens_on_no_anion": 0, "oxygens_with_two_or_more_hydrogens": 1, "quench_ps": 13.8, "structure_from_learned_potential": {"lattice_angstrom": [[10.97, 0.0, 0.0], [-5.485, 9.5, 0.0], [0.0, 0.0, 24.287]], "sites_fractional": [["W", 0.1985, 0.6916, 0.0656], ["S", 0.8652, 0.3587, 0.0019], ["S", 0.8658, 0.3598, 0.1308], ["W", 0.3667, 0.0259, 0.0653], ["S", 0.0323, 0.6916, 0.0009], ["S", 0.0324, 0.6941, 0.1292], ["W", 0.1991, 0.1929, 0.0657], ["S", 0.8647, 0.8584, 0.0011], ["S", 0.8677, 0.8601, 0.129], ["W", 0.365, 0.5254, 0.0666], ["S", 0.0324, 0.1927, 0.0015], ["S", 0.0315, 0.1909, 0.1301], ["W", 0.5319, 0.8583, 0.066], ["S", 0.1986, 0.5247, 0.0018], ["S", 0.1981, 0.5262, 0.1306], ["W", 0.5331, 0.36, 0.0667], ["S", 0.2003, 0.0269, 0.001], ["S", 0.2004, 0.0265, 0.1285], ["W", 0.6985, 0.6918, 0.0662], ["S", 0.3661, 0.3595, 0.0024], ["S", 0.365, 0.3584, 0.1309], ["W", 0.8649, 0.0255, 0.0655], ["S", 0.5313, 0.6909, 0.0018], ["S", 0.5325, 0.6928, 0.1309], ["W", 0.6993, 0.1923, 0.0666], ["S", 0.3654, 0.8582, 0.0011], ["S", 0.3648, 0.859, 0.1298], ["W", 0.8654, 0.5258, 0.066], ["S", 0.5344, 0.1942, 0.0025], ["S", 0.5315, 0.1919, 0.1307], ["W", 0.0329, 0.8592, 0.0647], ["S", 0.6993, 0.526, 0.0023], ["S", 0.6998, 0.5268, 0.1309], ["W", 0.0318, 0.3589, 0.0663], ["S", 0.6982, 0.0257, 0.0016], ["S", 0.6992, 0.0249, 0.1303], ["Ti", 0.9457, 0.5436, 0.7019], ["Ti", 0.6235, 0.4674, 0.3316], ["O", 0.901, 0.4975, 0.6308], ["Al", 0.2401, 0.1272, 0.4937], ["O", 0.2831, 0.6156, 0.8735], ["O", 0.9468, 0.6736, 0.3092], ["O", 0.5134, 0.9034, 0.2672], ["Ti", 0.0145, 0.4058, 0.5942], ["O", 0.7943, 0.5719, 0.8414], ["Al", 0.31, 0.3321, 0.3923], ["O", 0.5917, 0.1049, 0.6263], ["Al", 0.3708, 0.2891, 0.6579], ["Ti", 0.1083, 0.8601, 0.7268], ["Al", 0.2516, 0.2742, 0.7773], ["O", 0.3985, 0.104, 0.8915], ["Al", 0.7333, 0.9108, 0.4217], ["O", 0.1238, 0.1968, 0.3773], ["O", 0.2789, 0.9937, 0.7063], ["O", 0.132, 0.709, 0.7061], ["O", 0.3792, 0.4265, 0.8214], ["O", 0.6964, 0.9273, 0.3517], ["O", 0.0595, 0.8955, 0.2278], ["O", 0.7536, 0.9827, 0.5567], ["Al", 0.4504, 0.5645, 0.7155], ["Al", 0.8922, 0.7574, 0.3679], ["O", 0.8484, 0.8538, 0.807], ["O", 0.5951, 0.4535, 0.2581], ["O", 0.5009, 0.2464, 0.6776], ["O", 0.7581, 0.3751, 0.7146], ["O", 0.1925, 0.6155, 0.5999], ["O", 0.2068, 0.8071, 0.3483], ["Al", 0.9072, 0.7306, 0.8083], ["O", 0.4275, 0.412, 0.6031], ["O", 0.3856, 0.5898, 0.6515], ["O", 0.0124, 0.9258, 0.3313], ["Ti", 0.2852, 0.7863, 0.5579], ["O", 0.7124, 0.6404, 0.3627], ["O", 0.4341, 0.5274, 0.4053], ["Ti", 0.4945, 0.5666, 0.4783], ["Al", 0.084, 0.2764, 0.3187], ["O", 0.0855, 0.1704, 0.2623], ["O", 0.4626, 0.8374, 0.5551], ["O", 0.3538, 0.5445, 0.5199], ["O", 0.7101, 0.6186, 0.6431], ["Al", 0.0072, 0.3606, 0.7579], ["Ti", 0.6166, 0.529, 0.5836], ["O", 0.088, 0.84, 0.7999], ["Al", 0.6627, 0.7858, 0.8003], ["O", 0.3866, 0.0009, 0.4026], ["Ti", 0.6201, 0.8296, 0.285], ["O", 0.8839, 0.6749, 0.7352], ["O", 0.8672, 0.1856, 0.7553], ["O", 0.993, 0.7022, 0.4101], ["O", 0.6118, 0.6751, 0.5514], ["O", 0.6866, 0.1915, 0.5262], ["O", 0.6678, 0.2375, 0.8127], ["Ti", 0.9795, 0.9861, 0.2605], ["O", 0.1655, 0.6933, 0.2404], ["O", 0.6014, 0.4145, 0.7806], ["O", 0.7848, 0.0995, 0.4291], ["O", 0.6863, 0.9545, 0.7976], ["O", 0.8449, 0.2498, 0.6236], ["O", 0.07, 0.4579, 0.6945], ["O", 0.0665, 0.5001, 0.3225], ["O", 0.655, 0.3751, 0.5831], ["O", 0.9474, 0.4738, 0.7824], ["Ti", 0.8238, 0.2667, 0.4677], ["Ti", 0.5096, 0.2263, 0.7577], ["O", 0.7541, 0.4174, 0.3414], ["O", 0.4048, 0.7553, 0.3581], ["O", 0.2144, 0.1485, 0.6399], ["Al", 0.7698, 0.4243, 0.7986], ["O", 0.5142, 0.6411, 0.2911], ["Ti", 0.1146, 0.8067, 0.2786], ["Ti", 0.196, 0.8501, 0.4228], ["Al", 0.6871, 0.1061, 0.7776], ["O", 0.1425, 0.3552, 0.5987], ["Ti", 0.9414, 0.527, 0.3627], ["O", 0.5398, 0.0681, 0.7363], ["Al", 0.0479, 0.0241, 0.3942], ["O", 0.2245, 0.7843, 0.4875], ["O", 0.3979, 0.8265, 0.6751], ["O", 0.5932, 0.1111, 0.3429], ["O", 0.7887, 0.899, 0.2482], ["Ti", 0.5685, 0.4964, 0.8453], ["Ti", 0.259, 0.6433, 0.684], ["O", 0.5363, 0.3868, 0.9034], ["O", 0.316, 0.9784, 0.2793], ["O", 0.2776, 0.9237, 0.6014], ["O", 0.4012, 0.1458, 0.518], ["Al", 0.5161, 0.1808, 0.3883], ["Ti", 0.5739, 0.2797, 0.5116], ["Ti", 0.4298, 0.9999, 0.6695], ["O", 0.5798, 0.4615, 0.5015], ["Ti", 0.8999, 0.0241, 0.7616], ["O", 0.5885, 0.6692, 0.8546], ["Al", 0.2883, 0.5235, 0.8183], ["O", 0.1111, 0.0223, 0.5423], ["O", 0.2973, 0.2876, 0.4623], ["Ti", 0.7102, 0.3108, 0.644], ["Ti", 0.1386, 0.9826, 0.61], ["Ti", 0.4136, 0.9139, 0.3321], ["O", 0.354, 0.3755, 0.7161], ["O", 0.2597, 0.4167, 0.332], ["O", 0.338, 0.6137, 0.7523], ["O", 0.9062, 0.2152, 0.3223], ["O", 0.8821, 0.8929, 0.4176], ["O", 0.3503, 0.1813, 0.7891], ["O", 0.6016, 0.7844, 0.4635], ["O", 0.4578, 0.302, 0.3665], ["Al", 0.3151, 0.4905, 0.5892], ["Al", 0.6125, 0.8307, 0.5351], ["Al", 0.8012, 0.7517, 0.6914], ["O", 0.9562, 0.3562, 0.5236], ["O", 0.0004, 0.8552, 0.6605], ["O", 0.6411, 0.2723, 0.4416], ["Al", 0.3893, 0.5918, 0.3446], ["O", 0.8322, 0.9261, 0.7015], ["Al", 0.7217, 0.1075, 0.5815], ["O", 0.1428, 0.3629, 0.7949], ["O", 0.1631, 1.0, 0.4371], ["O", 0.6234, 0.6827, 0.7375], ["O", 0.088, 0.1143, 0.7604], ["Al", 0.7528, 0.1139, 0.3538], ["O", 0.919, 0.4074, 0.4199], ["H", 0.5573, 0.5102, 0.2439], ["H", 0.2585, 0.7357, 0.2244], ["H", 0.107, 0.559, 0.2897], ["H", 0.3649, 0.0313, 0.247], ["H", 0.3483, 0.0927, 0.8571], ["H", 0.3628, 0.6556, 0.8978], ["H", 0.4804, 0.2825, 0.9013], ["H", 0.4814, 0.1006, 0.8808]]}, "structure_after_r2scan": {"lattice_angstrom": [[10.97, 0.0, 0.0], [-5.485, 9.5, 0.0], [0.0, 0.0, 24.287]], "sites_fractional": [["W", 0.2148, 0.7328, 0.0661], ["S", 0.8806, 0.3988, 0.0018], ["S", 0.8822, 0.401, 0.1314], ["W", 0.3817, 0.0668, 0.0669], ["S", 0.0482, 0.7329, 0.0011], ["S", 0.0477, 0.7325, 0.1296], ["W", 0.2152, 0.2339, 0.0668], ["S", 0.8813, 0.8998, 0.0017], ["S", 0.8843, 0.9018, 0.1303], ["W", 0.3821, 0.5666, 0.0672], ["S", 0.0487, 0.2336, 0.0018], ["S", 0.0479, 0.2337, 0.1311], ["W", 0.5486, 0.9, 0.0673], ["S", 0.2156, 0.566, 0.0022], ["S", 0.2146, 0.5661, 0.131], ["W", 0.5485, 0.4003, 0.0673], ["S", 0.216, 0.068, 0.002], ["S", 0.2151, 0.0671, 0.1309], ["W", 0.7153, 0.7334, 0.0669], ["S", 0.382, 0.4005, 0.0026], ["S", 0.3815, 0.3998, 0.132], ["W", 0.8817, 0.0671, 0.0663], ["S", 0.5483, 0.7334, 0.0025], ["S", 0.5489, 0.7335, 0.132], ["W", 0.7153, 0.233, 0.0674], ["S", 0.3826, 0.9004, 0.0022], ["S", 0.3805, 0.8991, 0.1314], ["W", 0.8811, 0.5663, 0.066], ["S", 0.5492, 0.2332, 0.0034], ["S", 0.5483, 0.2331, 0.132], ["W", 0.0492, 0.9003, 0.0659], ["S", 0.7139, 0.5666, 0.0021], ["S", 0.7161, 0.5673, 0.1315], ["W", 0.0479, 0.3997, 0.0664], ["S", 0.7142, 0.0665, 0.0023], ["S", 0.7158, 0.0664, 0.1318], ["Ti", 0.9404, 0.5326, 0.7019], ["Ti", 0.6181, 0.4479, 0.3335], ["O", 0.8987, 0.4883, 0.6301], ["Al", 0.2352, 0.115, 0.4929], ["O", 0.2798, 0.621, 0.8651], ["O", 0.9405, 0.6612, 0.3102], ["O", 0.5024, 0.8928, 0.2684], ["Ti", 0.0137, 0.3975, 0.5934], ["O", 0.7973, 0.5647, 0.8429], ["Al", 0.3027, 0.3186, 0.392], ["O", 0.5907, 0.0938, 0.6254], ["Al", 0.3713, 0.2789, 0.6576], ["Ti", 0.1075, 0.8491, 0.7268], ["Al", 0.2527, 0.2671, 0.7763], ["O", 0.3805, 0.0923, 0.891], ["Al", 0.7273, 0.9006, 0.4211], ["O", 0.1171, 0.1835, 0.3768], ["O", 0.2777, 0.9822, 0.7065], ["O", 0.1279, 0.6962, 0.7057], ["O", 0.3791, 0.42, 0.8206], ["O", 0.6889, 0.9157, 0.3513], ["O", 0.0575, 0.8852, 0.228], ["O", 0.7493, 0.9708, 0.5555], ["Al", 0.451, 0.5576, 0.7129], ["Al", 0.8834, 0.7429, 0.3682], ["O", 0.8486, 0.8449, 0.8055], ["O", 0.5814, 0.442, 0.2613], ["O", 0.5006, 0.2362, 0.6771], ["O", 0.7557, 0.3629, 0.7127], ["O", 0.1856, 0.6074, 0.6003], ["O", 0.198, 0.789, 0.3503], ["Al", 0.9077, 0.7223, 0.8094], ["O", 0.4275, 0.3998, 0.602], ["O", 0.3838, 0.5803, 0.6489], ["O", 0.0051, 0.9118, 0.3304], ["Ti", 0.2801, 0.7776, 0.5587], ["O", 0.7044, 0.6206, 0.3644], ["O", 0.4305, 0.5141, 0.4046], ["Ti", 0.4912, 0.556, 0.4771], ["Al", 0.0774, 0.2647, 0.3185], ["O", 0.0756, 0.1565, 0.2625], ["O", 0.4569, 0.8259, 0.5536], ["O", 0.3489, 0.5316, 0.5183], ["O", 0.7093, 0.6099, 0.6426], ["Al", 0.0059, 0.3504, 0.7567], ["Ti", 0.6172, 0.5204, 0.5827], ["O", 0.0881, 0.8296, 0.7998], ["Al", 0.6625, 0.7774, 0.8001], ["O", 0.3775, 0.9847, 0.4046], ["Ti", 0.6115, 0.8204, 0.2839], ["O", 0.8815, 0.6649, 0.7356], ["O", 0.8666, 0.176, 0.7548], ["O", 0.9855, 0.6926, 0.4113], ["O", 0.6031, 0.6628, 0.5519], ["O", 0.6864, 0.1837, 0.5255], ["O", 0.6699, 0.2298, 0.8123], ["Ti", 0.972, 0.9729, 0.2592], ["O", 0.1658, 0.6882, 0.2427], ["O", 0.6059, 0.4089, 0.7806], ["O", 0.7784, 0.0889, 0.429], ["O", 0.6865, 0.9456, 0.797], ["O", 0.8435, 0.2398, 0.622], ["O", 0.0662, 0.4467, 0.6931], ["O", 0.0593, 0.4856, 0.3189], ["O", 0.6522, 0.3646, 0.5821], ["O", 0.9448, 0.4631, 0.7811], ["Ti", 0.8227, 0.2596, 0.4666], ["Ti", 0.5145, 0.2211, 0.7576], ["O", 0.7511, 0.3998, 0.3392], ["O", 0.3984, 0.7408, 0.3596], ["O", 0.2135, 0.139, 0.6405], ["Al", 0.7715, 0.4163, 0.8026], ["O", 0.5066, 0.6322, 0.2895], ["Ti", 0.1103, 0.7986, 0.2793], ["Ti", 0.1837, 0.8335, 0.4239], ["Al", 0.6874, 0.0973, 0.7778], ["O", 0.1424, 0.3472, 0.598], ["Ti", 0.9371, 0.5153, 0.3598], ["O", 0.5408, 0.0603, 0.7362], ["Al", 0.0408, 0.0106, 0.393], ["O", 0.213, 0.7703, 0.4898], ["O", 0.393, 0.8156, 0.6734], ["O", 0.5836, 0.0958, 0.3445], ["O", 0.7812, 0.8874, 0.2486], ["Ti", 0.5676, 0.4876, 0.8452], ["Ti", 0.2532, 0.6304, 0.6817], ["O", 0.5389, 0.3744, 0.9018], ["O", 0.3066, 0.9707, 0.284], ["O", 0.2776, 0.9193, 0.6011], ["O", 0.3986, 0.1359, 0.5161], ["Al", 0.5062, 0.1632, 0.39], ["Ti", 0.5718, 0.2706, 0.5107], ["Ti", 0.4292, 0.9904, 0.6696], ["O", 0.5786, 0.4529, 0.5005], ["Ti", 0.9006, 0.0154, 0.761], ["O", 0.5912, 0.6613, 0.8544], ["Al", 0.2882, 0.517, 0.8158], ["O", 0.1076, 0.0121, 0.5424], ["O", 0.2885, 0.2752, 0.4623], ["Ti", 0.7087, 0.2996, 0.6426], ["Ti", 0.1368, 0.9736, 0.61], ["Ti", 0.4038, 0.8985, 0.3341], ["O", 0.3564, 0.3687, 0.7149], ["O", 0.2538, 0.4043, 0.3324], ["O", 0.3363, 0.6033, 0.7491], ["O", 0.9004, 0.2058, 0.3241], ["O", 0.8742, 0.88, 0.4163], ["O", 0.353, 0.1754, 0.7873], ["O", 0.5972, 0.7721, 0.463], ["O", 0.4499, 0.2848, 0.3681], ["Al", 0.3165, 0.4768, 0.5875], ["Al", 0.6067, 0.819, 0.5344], ["Al", 0.8005, 0.7431, 0.6914], ["O", 0.9555, 0.3487, 0.523], ["O", 0.9994, 0.8439, 0.6606], ["O", 0.637, 0.2617, 0.4406], ["Al", 0.3849, 0.5791, 0.344], ["O", 0.8329, 0.9184, 0.7006], ["Al", 0.7202, 0.0975, 0.5802], ["O", 0.1433, 0.3552, 0.793], ["O", 0.1545, 0.9867, 0.437], ["O", 0.6229, 0.6753, 0.7366], ["O", 0.0885, 0.1063, 0.7602], ["Al", 0.745, 0.1022, 0.3536], ["O", 0.9163, 0.4033, 0.4204], ["H", 0.5478, 0.5063, 0.2514], ["H", 0.2492, 0.7198, 0.2203], ["H", 0.1046, 0.549, 0.2872], ["H", 0.3535, 0.0224, 0.2511], ["H", 0.3418, 0.0806, 0.8541], ["H", 0.3263, 0.6346, 0.8999], ["H", 0.4845, 0.2698, 0.8998], ["H", 0.4129, 0.0258, 0.8946]]}, "definitions": "The barrier for holes is the channel's valence edge less the insulator's, and that for electrons is the insulator's conduction edge less the channel's. By our own rule, the glass's valence edge passes over one filled level for every 20 anions, which in oxides usually puts it 0.2 to 0.7 eV under the highest, and with nitrogen can put it further. Its conduction edge passes over up to as many empty levels that are spread over fewer than ten atoms.", "run_times": ["r²SCAN and HSE06 on the channel in our DFT code, 2 runs (3 to 12 atoms): 22 to 28 s each on 16 vCPUs (AMD EPYC, Intel Xeon).", "melt, quench and vibrations of the glass with PET-MAD, 6 runs (110 atoms): 818 to 1,363 s each on 4 vCPUs (Intel Xeon).", "r²SCAN relaxation of the glass in our DFT code, 6 runs (110 atoms): 114 to 442 s each on 16 vCPUs (AMD EPYC, Intel Xeon).", "levels of the glass in our DFT code, once with HSE06 and twice with dielectric-dependent PBE0, 6 runs (110 atoms): 258 to 387 s each on 16 vCPUs (AMD EPYC, Intel Xeon).", "melt and quench of the film with PET-MAD, 16 runs (133 atoms): 1,042 to 1,941 s each on 4 vCPUs (Intel Xeon).", "relaxation of the sheet on the film with PET-MAD and D3, 16 runs (169 atoms): 486 to 918 s each on 4 vCPUs (AMD EPYC).", "r²SCAN+rVV10 relaxation of the stack in our DFT code, 16 runs (169 atoms): 56 to 456 s each on 16 vCPUs (AMD EPYC, Intel Xeon)."]}